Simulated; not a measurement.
{"formula": "ThAuSi", "space_group": "P-6m2", "property": "plasma frequency and Fermi velocity", "method": {"name": "r²SCAN", "program": "The DFT code and BoltzTraP2 26.3.1", "known_error": "In our tests on 28 metals, its plasma frequencies missed the measured ones by 13% in the median and were mostly too high, most of all in the magnets Fe and FeSn, at 1.7 and 2.6 times the measured."}, "notes": ["BoltzTraP2 interpolated the bands from 243 irreducible k-points. The sums over the Fermi surface are at 300 K, without spin–orbit coupling. The plasma frequency is Drude's, unscreened. All electrons are taken to have one mean free path λ, which isn't calculated. Correlations that make electrons heavier are left out."], "values": {"plasma_frequency_eV": 3.49, "rms_fermi_velocity_1e5_m_per_s": 3.69, "resistivity_times_mean_free_path_1e-16_ohm_m2": 16.1, "lowest_plasma_frequency_eV": 3.35, "highest_plasma_frequency_eV": 3.76, "resistivity_times_mean_free_path_along_best_axis_1e-16_ohm_m2": 12.9, "resistivity_times_mean_free_path_along_worst_axis_1e-16_ohm_m2": 18.5}, "structure": {"cell": {"a": 4.285, "c": 4.202}, "sites": [["Th", "1a", 0, 0, 0], ["Au", "1d", "1/3", "2/3", 0.5], ["Si", "1f", "2/3", "1/3", 0.5]], "relaxed_in": "r²SCAN", "starting_structure": "a measured one from the Crystallography Open Database"}, "ground_state": {"method": "r²SCAN", "program": "dft", "energy_above_hull_meV_per_atom": 0, "magnetic_order": "none"}, "notes_on_the_results": {"notes": ["The plasma frequency is 3.35 eV in the ab plane and 3.76 along c, with a root mean square of 3.49. On their own k-mesh, these sums have 0.76 states per eV and atom at the Fermi level.", "The resistivity times λ is 18.5 × 10⁻¹⁶ Ω m² in the ab plane and 12.9 along c, with a harmonic mean of 16.1."]}, "run_times": {"this_property": ["r²SCAN single point with band energies, 3 runs (3 atoms, 810 k-points): from 11 s (bands at 96 k-points) to 32 s (bands at 320 k-points) on 4 vCPUs, summing to 57 s.", "BoltzTraP2, band interpolation and Boltzmann transport, 2 runs (3 atoms, 3 bands): 6 s (96 irreducible k-points) and 6 s (243 irreducible k-points) on 4 vCPUs (Intel Xeon).", "Together these used 4.6 vCPU-minutes."]}}